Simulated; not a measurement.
{"formula": "Li3ScTi2S6", "space_group": "P-1", "property": "electric field gradients and quadrupole couplings", "method": {"name": "r²SCAN", "program": "dft", "known_error": "In our tests on 74 crystals, none a known magnet or with a U, 83 quadrupole couplings lay typically 10% from the measured ones, but small ones can be far off, and in four salts with nearly degenerate d orbitals Fe's Mössbauer splittings were mostly 1.6 to 3 times too large."}, "notes": ["The gradients are for atoms at rest. Vzz is the tensor's principal value of largest size. A coupling is the size of eQVzz/h, for the isotope's tabulated quadrupole moment Q (Stone, IAEA, INDC(NDS)-0833, 2021). A site's number counts its element's sites in the structure's order.", "The gradients are those of the magnetic state, whose order, uneven filling of the orbitals or slight distortion can give a site a gradient or an asymmetry that the structure's symmetry forbids. Where it makes a site's atoms differ, the largest is given. An NQR line leaves out the hyperfine field of that order, which would split it.", "The remaining notes are on the crystal's structure and ground state.", "r²SCAN can choose the wrong magnetic order, or give one to a crystal that really has none."], "caution": "Some of these results are doubtful; see the notes after them.", "structure": {"cell": {"a": 6.205, "b": 7.346, "c": 9.584, "alpha": 76.85, "beta": 77.69, "gamma": 73.85}, "sites": [["Li", "2i", 0.2395, 0.4172, 0.0852], ["Li", "2i", 0.2428, 0.7501, 0.7503], ["Li", "2i", 0.2494, 0.0868, 0.4161], ["Sc", "2i", 0.238, 0.2485, 0.7496], ["Ti", "2i", 0.2621, 0.5909, 0.412], ["Ti", "2i", 0.262, 0.913, 0.09], ["S", "2i", 0.0003, 0.4249, 0.3435], ["S", "2i", 0.0007, 0.7657, 0.0014], ["S", "2i", 0.0126, 0.9121, 0.3309], ["S", "2i", 0.4949, 0.5909, 0.1701], ["S", "2i", 0.4991, 0.2605, 0.5004], ["S", "2i", 0.499, 0.9203, 0.8404]], "relaxed_in": "r²SCAN", "starting_structure": "a calculated one from the Alexandria database"}, "values": {"sites": {"Li1": {"Vzz_1e21_V_per_m2": -0.013, "asymmetry": 0.12, "isotope": "7Li", "quadrupole_coupling_size_MHz": 0.012, "highest_NQR_line_MHz": 0.006}, "Li2": {"Vzz_1e21_V_per_m2": -0.031, "asymmetry": 0.13, "isotope": "7Li", "quadrupole_coupling_size_MHz": 0.03, "highest_NQR_line_MHz": 0.015}, "Li3": {"Vzz_1e21_V_per_m2": 0.018, "asymmetry": 0.1, "isotope": "7Li", "quadrupole_coupling_size_MHz": 0.017, "highest_NQR_line_MHz": 0.009}, "Sc": {"Vzz_1e21_V_per_m2": -0.51, "asymmetry": 0.81, "Vzz_axis": "at 47° to its shortest bond (to S)", "isotope": "45Sc", "quadrupole_coupling_size_MHz": 2.7, "highest_NQR_line_MHz": 0.537}, "Ti1": {"Vzz_1e21_V_per_m2": -2.79, "asymmetry": 0.15, "isotope": "49Ti", "quadrupole_coupling_size_MHz": 16.7, "highest_NQR_line_MHz": 3.56}, "Ti2": {"Vzz_1e21_V_per_m2": -2.94, "asymmetry": 0.15, "isotope": "49Ti", "quadrupole_coupling_size_MHz": 17.5, "highest_NQR_line_MHz": 3.75}, "S1": {"Vzz_1e21_V_per_m2": -2.74, "asymmetry": 0.34, "isotope": "33S", "quadrupole_coupling_size_MHz": 4.6, "highest_NQR_line_MHz": 2.35}, "S2": {"Vzz_1e21_V_per_m2": -2.74, "asymmetry": 0.29, "isotope": "33S", "quadrupole_coupling_size_MHz": 4.6, "highest_NQR_line_MHz": 2.33}, "S3": {"Vzz_1e21_V_per_m2": -2.19, "asymmetry": 0.34, "isotope": "33S", "quadrupole_coupling_size_MHz": 3.67, "highest_NQR_line_MHz": 1.87}, "S4": {"Vzz_1e21_V_per_m2": 0.63, "asymmetry": 0.67, "isotope": "33S", "quadrupole_coupling_size_MHz": 1.06, "highest_NQR_line_MHz": 0.568}, "S5": {"Vzz_1e21_V_per_m2": 1.17, "asymmetry": 0.51, "isotope": "33S", "quadrupole_coupling_size_MHz": 1.96, "highest_NQR_line_MHz": 1.02}, "S6": {"Vzz_1e21_V_per_m2": 1.14, "asymmetry": 0.63, "isotope": "33S", "quadrupole_coupling_size_MHz": 1.92, "highest_NQR_line_MHz": 1.02}}}, "ground_state": {"method": "r²SCAN", "program": "dft", "energy_above_hull_meV_per_atom": 21, "magnetic_order": "antiferromagnetic", "kind_of_order_is_decided_in_this_method": false}, "notes_on_the_results": {"notes": ["Where the asymmetry is near 1, Vzz's sign and axis say little.", "The remaining notes are on the crystal's structure and ground state.", "The crystal's relaxation began in space group C2/m with 12 atoms in the primitive cell, and didn't keep that symmetry.", "The magnetic order is undecided, since the lowest states are too close to rank with confidence.", "The pattern of the opposed spins is in doubt, since the order that was lowest in rougher runs seems to lack a change of structure by which the ground state gained.", "Against the structure on which the magnetic orders were first compared, the lowest one's relaxation shifts atoms by up to 0.14 Å.", "Calculated moments can open a gap as narrow as this crystal's in one that is really a metal, as r²SCAN's do in TaSe₂, though a real gap may also be wider."]}, "run_times": {"this_property": ["r²SCAN single point with electric field gradients (48 atoms, 128 k-points, spin-polarised): 4.3 min on 16 vCPUs (Intel Xeon)."]}}